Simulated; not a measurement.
{"material": "amorphous Ta₀.₈Si₀.₂O₁.₄₆N₀.₆₃ on Si", "family": "amorphous insulators on silicon, germanium and other cubic channels", "design": {"channel": "Si", "host": "Ta", "guest": "Si", "share": 0.2, "nitrogen": 0.3}, "what": "one cell of amorphous Ta₀.₈Si₀.₂O₁.₄₆N₀.₆₃", "formula": "Ta28N22O51Si7", "method": "Quenched from the melt with the learned potential PET-MAD, which also gave the vibrations, and relaxed with its cell in r²SCAN (our DFT code). The gap with vibrations is from one snapshot, so its difference from the gap at rest is noisy. A gap is at Γ. It passes over one filled level for every 20 anions, and up to as many empty ones that are spread over fewer than ten atoms. The optical permittivity is from r²SCAN in VASP.", "check_against_measurements": {"summary": "This method failed its check, against internal photoemission from one group on 12 channels and photoemission from seven groups on silicon. Between channels, a change in the insulator's conduction edge over the channel's valence edge was 0.68 eV off (root mean square), where 0.5 was allowed and predicting no change gives 0.70. A change of insulator was 0.69 eV off for electrons, against 0.64, and 0.87 for holes, against 0.92. Without silica, both were about twice as far off as predicting no change. Against internal photoemission, the conduction edges of insulators other than silica lay 0.5 eV too low on silicon, on average, and 0.5 eV too high on germanium. Barriers for holes were 0.7 eV too high on average, and Al₂O₃'s and HfO₂'s on silicon 0.9 to 2.3 eV too high. Nine of the alloy channels weren't compared, SiGe among them. The channel's gap, which the barrier for electrons subtracts, is unchecked, as are the density, the permittivity and the bonds.", "properties": {}}, "caveats": ["By our own rule, a cell is partly crystallised if its cations' strongest Bragg peak is over half a perfect crystal's. Glassy ones have 0.15 to 0.4 of it, and some lie between.", "The hybrid's gaps of these glasses can miss those of real films by about 2 eV either way. Silica's is 9.9 eV against a measured 8.9 (Afanas'ev and Stesmans, 2000)."], "quench_ps": 14.1, "partly_crystallised": false, "density_g_cm3": 6.488, "optical_permittivity_zz": 4.56, "gap_ev": {"r2scan": 2.891, "hse06": 3.711, "dielectric_dependent_pbe0": 4.221, "dielectric_dependent_pbe0_with_vibrations": 3.968}, "cations": {"Si": {"anions_around": 4.0, "median_bond_angstrom": 1.665}, "Ta": {"anions_around": 5.179, "median_bond_angstrom": 1.98}}, "largest_force_left_ev_angstrom": 0.036, "structure_from_learned_potential": {"lattice_angstrom": [[11.749, 0.0, 0.0], [0.0, 11.749, 0.0], [0.0, 0.0, 11.749]], "sites_fractional": [["Si", 0.6699, 0.2037, 0.2992], ["O", 0.9369, 0.5997, 0.7317], ["O", 0.1843, 0.6808, 0.7463], ["Ta", 0.8791, 0.0607, 0.3757], ["O", 0.9987, 0.3708, 0.4924], ["O", 0.7647, 0.4371, 0.0559], ["N", 0.5621, 0.429, 0.616], ["O", 0.17, 0.9334, 0.7014], ["O", 0.2202, 0.0136, 0.51], ["O", 0.4485, 0.6989, 0.9707], ["N", 0.2875, 0.6596, 0.5339], ["O", 0.9819, 0.0347, 0.5143], ["O", 0.521, 0.5435, 0.179], ["N", 0.7492, 0.0857, 0.2632], ["Ta", 0.3864, 0.1565, 0.7713], ["Si", 0.3694, 0.747, 0.4474], ["Ta", 0.2025, 0.4223, 0.1868], ["O", 0.7316, 0.1667, 0.7029], ["Si", 0.4972, 0.7204, 0.8404], ["Ta", 0.5506, 0.3166, 0.5016], ["O", 0.1444, 0.0974, 0.0844], ["Ta", 0.0617, 0.3722, 0.911], ["Ta", 0.9855, 0.4857, 0.6174], ["O", 0.0577, 0.5858, 0.5216], ["O", 0.0852, 0.2697, 0.2248], ["O", 0.2194, 0.3462, 0.8773], ["O", 0.228, 0.4304, 0.5459], ["Ta", 0.2036, 0.5443, 0.4407], ["N", 0.5811, 0.8339, 0.8191], ["O", 0.8273, 0.4914, 0.5584], ["N", 0.7929, 0.7109, 0.4375], ["N", 0.3096, 0.81, 0.3313], ["Ta", 0.9305, 0.8647, 0.0203], ["Ta", 0.9798, 0.346, 0.3366], ["N", 0.2744, 0.2158, 0.6569], ["Ta", 0.2741, 0.0242, 0.0371], ["N", 0.3098, 0.5081, 0.3122], ["N", 0.5468, 0.9027, 0.2145], ["N", 0.079, 0.4085, 0.7319], ["Ta", 0.4834, 0.8744, 0.6659], ["Si", 0.7253, 0.8482, 0.8204], ["N", 0.375, 0.0805, 0.1469], ["Si", 0.306, 0.6435, 0.6828], ["Ta", 0.6763, 0.9785, 0.1562], ["Ta", 0.3293, 0.1296, 0.5178], ["Ta", 0.3937, 0.1987, 0.2767], ["O", 0.6082, 0.9791, 0.6478], ["Ta", 0.7842, 0.5521, 0.4185], ["N", 0.4698, 0.3477, 0.3629], ["N", 0.7908, 0.8099, 0.6937], ["Ta", 0.4298, 0.5594, 0.047], ["Ta", 0.0885, 0.9275, 0.5472], ["Ta", 0.9322, 0.7525, 0.7668], ["O", 0.7726, 0.2435, 0.9364], ["Ta", 0.3953, 0.9409, 0.2547], ["O", 0.4221, 0.3155, 0.7842], ["O", 0.3064, 0.3058, 0.1759], ["O", 0.1368, 0.6579, 0.3044], ["O", 0.4711, 0.6612, 0.4043], ["O", 0.0309, 0.8129, 0.1357], ["N", 0.68, 0.2251, 0.444], ["O", 0.6498, 0.0594, 0.0212], ["O", 0.8999, 0.2123, 0.3916], ["O", 0.4012, 0.8548, 0.5275], ["N", 0.7614, 0.9863, 0.4823], ["O", 0.6901, 0.3221, 0.2316], ["N", 0.8275, 0.7833, 0.9064], ["N", 0.8617, 0.4579, 0.2887], ["O", 0.4701, 0.4505, 0.9526], ["O", 0.0802, 0.864, 0.3963], ["Ta", 0.1921, 0.8303, 0.8159], ["N", 0.387, 0.7522, 0.7457], ["O", 0.1063, 0.4513, 0.3211], ["O", 0.7595, 0.9832, 0.8392], ["O", 0.5405, 0.1366, 0.8338], ["O", 0.7913, 0.8743, 0.1214], ["O", 0.9024, 0.4182, 0.8858], ["O", 0.559, 0.6061, 0.8001], ["O", 0.283, 0.2323, 0.4074], ["O", 0.8889, 0.2758, 0.1599], ["O", 0.2498, 0.8973, 0.151], ["O", 0.98, 0.0483, 0.2495], ["O", 0.0049, 0.8147, 0.6312], ["N", 0.043, 0.8255, 0.8847], ["O", 0.2806, 0.5357, 0.0892], ["O", 0.3062, 0.1172, 0.9026], ["Ta", 0.6905, 0.122, 0.8716], ["Ta", 0.736, 0.8248, 0.5374], ["O", 0.5492, 0.1723, 0.2415], ["N", 0.4965, 0.1753, 0.5734], ["O", 0.0948, 0.4368, 0.0575], ["N", 0.4014, 0.0551, 0.3713], ["Ta", 0.5226, 0.4504, 0.7681], ["O", 0.6701, 0.411, 0.8421], ["Ta", 0.1509, 0.8044, 0.2646], ["Ta", 0.998, 0.1536, 0.1163], ["Ta", 0.6672, 0.1056, 0.5733], ["Si", 0.7748, 0.3837, 0.9251], ["N", 0.3489, 0.5129, 0.7263], ["O", 0.6367, 0.5082, 0.395], ["O", 0.5908, 0.7782, 0.5723], ["O", 0.2838, 0.8941, 0.93], ["Si", 0.7988, 0.3816, 0.1764], ["O", 0.3927, 0.0088, 0.6949], ["O", 0.9333, 0.0259, 0.0278], ["Ta", 0.4727, 0.5151, 0.3303], ["Ta", 0.2477, 0.3775, 0.7144], ["O", 0.0193, 0.2318, 0.9669]]}, "structure_after_r2scan": {"lattice_angstrom": [[12.168, 0.077, -0.154], [0.077, 11.922, -0.175], [-0.154, -0.175, 11.274]], "sites_fractional": [["Si", 0.6515, 0.2099, 0.2902], ["O", 0.9509, 0.6055, 0.7408], ["O", 0.2038, 0.6915, 0.7595], ["Ta", 0.8618, 0.0716, 0.3715], ["O", 0.0124, 0.3661, 0.5008], ["O", 0.7728, 0.4343, 0.0539], ["N", 0.5529, 0.4283, 0.6137], ["O", 0.1689, 0.9464, 0.6861], ["O", 0.1987, 0.0225, 0.4858], ["O", 0.4749, 0.7017, 0.9769], ["N", 0.2868, 0.6522, 0.5413], ["O", 0.9673, 0.0049, 0.4942], ["O", 0.5176, 0.5515, 0.1944], ["N", 0.7306, 0.0935, 0.2557], ["Ta", 0.3975, 0.1552, 0.7695], ["Si", 0.3624, 0.739, 0.4515], ["Ta", 0.2149, 0.4674, 0.1853], ["O", 0.7298, 0.1648, 0.6979], ["Si", 0.5188, 0.7152, 0.8409], ["Ta", 0.5309, 0.3052, 0.5097], ["O", 0.1297, 0.0815, 0.0709], ["Ta", 0.0629, 0.3754, 0.9169], ["Ta", 0.9931, 0.4858, 0.6262], ["O", 0.0673, 0.578, 0.5276], ["O", 0.0723, 0.2309, 0.2508], ["O", 0.2165, 0.3399, 0.8947], ["O", 0.2496, 0.4191, 0.5594], ["Ta", 0.2091, 0.5261, 0.4581], ["N", 0.5941, 0.8285, 0.818], ["O", 0.8371, 0.4941, 0.5667], ["N", 0.7927, 0.7066, 0.4303], ["N", 0.3152, 0.7993, 0.3239], ["Ta", 0.9217, 0.8748, 0.0245], ["Ta", 0.986, 0.3402, 0.3384], ["N", 0.2754, 0.2134, 0.665], ["Ta", 0.264, 0.0263, 0.0275], ["N", 0.3123, 0.5216, 0.3252], ["N", 0.5352, 0.9133, 0.2108], ["N", 0.093, 0.4173, 0.741], ["Ta", 0.4868, 0.8714, 0.6667], ["Si", 0.7304, 0.8513, 0.8166], ["N", 0.3569, 0.0809, 0.1524], ["Si", 0.3182, 0.6435, 0.6961], ["Ta", 0.6668, 0.9776, 0.1513], ["Ta", 0.3124, 0.1287, 0.5118], ["Ta", 0.3803, 0.2074, 0.2692], ["O", 0.6032, 0.9825, 0.6566], ["Ta", 0.7833, 0.548, 0.4232], ["N", 0.4589, 0.3519, 0.3668], ["N", 0.7932, 0.8144, 0.6829], ["Ta", 0.4468, 0.5637, 0.046], ["Ta", 0.0876, 0.9191, 0.5302], ["Ta", 0.9291, 0.7579, 0.763], ["O", 0.7798, 0.2379, 0.9392], ["Ta", 0.3907, 0.9426, 0.2588], ["O", 0.4188, 0.3201, 0.7927], ["O", 0.2891, 0.3268, 0.1844], ["O", 0.1582, 0.6422, 0.2154], ["O", 0.4697, 0.658, 0.4267], ["O", 0.0294, 0.8263, 0.1347], ["N", 0.6565, 0.2201, 0.4432], ["O", 0.6427, 0.0557, 0.0141], ["O", 0.8906, 0.219, 0.4013], ["O", 0.3883, 0.8502, 0.5343], ["N", 0.7477, 0.9891, 0.4746], ["O", 0.691, 0.3233, 0.2288], ["N", 0.8282, 0.7855, 0.9052], ["N", 0.8634, 0.4546, 0.2969], ["O", 0.4984, 0.4467, 0.9646], ["O", 0.0978, 0.8253, 0.3914], ["Ta", 0.168, 0.8412, 0.8038], ["N", 0.4142, 0.7409, 0.7412], ["O", 0.1096, 0.4485, 0.3181], ["O", 0.7615, 0.9845, 0.8368], ["O", 0.5482, 0.1559, 0.8355], ["O", 0.7862, 0.8796, 0.1258], ["O", 0.9033, 0.4067, 0.8732], ["O", 0.5759, 0.597, 0.8054], ["O", 0.2744, 0.2355, 0.4045], ["O", 0.8923, 0.2789, 0.166], ["O", 0.2517, 0.8962, 0.1451], ["O", 0.9565, 0.0447, 0.2474], ["O", 0.0216, 0.8106, 0.6376], ["N", 0.0306, 0.8417, 0.8831], ["O", 0.299, 0.5408, 0.0661], ["O", 0.3176, 0.1177, 0.9069], ["Ta", 0.6936, 0.1239, 0.8673], ["Ta", 0.7331, 0.8282, 0.5233], ["O", 0.5314, 0.1913, 0.2266], ["N", 0.481, 0.1703, 0.5872], ["O", 0.0924, 0.4538, 0.0614], ["N", 0.4033, 0.0649, 0.3755], ["Ta", 0.528, 0.4462, 0.7768], ["O", 0.6762, 0.3974, 0.8345], ["Ta", 0.1645, 0.7918, 0.2406], ["Ta", 0.9948, 0.1531, 0.1165], ["Ta", 0.6549, 0.0992, 0.5699], ["Si", 0.7825, 0.3755, 0.9196], ["N", 0.3544, 0.5149, 0.7494], ["O", 0.6381, 0.5092, 0.3993], ["O", 0.5913, 0.7925, 0.5546], ["O", 0.268, 0.8956, 0.917], ["Si", 0.7997, 0.3794, 0.1808], ["O", 0.3986, 0.0011, 0.711], ["O", 0.92, 0.0324, 0.0218], ["Ta", 0.479, 0.5158, 0.3483], ["Ta", 0.2602, 0.3761, 0.7356], ["O", 0.0211, 0.2382, 0.9745]]}, "run_times": ["r²SCAN and HSE06 on the channel's crystal in our DFT code (8 atoms): 26 s on 16 vCPUs (Intel Xeon).", "melt, quench and vibrations of the glass with PET-MAD, 6 runs (108 atoms): 2,252 to 3,412 s each on 4 vCPUs (AMD EPYC).", "r²SCAN relaxation of the glass in our DFT code, 6 runs (108 atoms): 176 to 829 s each on 16 vCPUs (AMD EPYC, Intel Xeon).", "levels of the glass in our DFT code, once with HSE06 and twice with dielectric-dependent PBE0, 6 runs (108 atoms): 204 to 554 s each on 16 vCPUs (AMD EPYC, Intel Xeon).", "melt and quench of the insulator on the channel with PET-MAD, 10 runs (210 atoms): 509 to 2,098 s each on 16 vCPUs (AMD EPYC, Intel Xeon).", "r²SCAN relaxation of the stack in our DFT code, 10 runs (210 atoms): 79 to 301 s each on 16 vCPUs (AMD EPYC, Intel Xeon)."]}